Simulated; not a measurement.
{"formula": "AgCrSe2", "space_group": "P-3m1", "property": "magnetic ordering temperature, exchange couplings and magnons", "method": {"name": "r²SCAN fit to collinear orders' energies, with a classical Monte Carlo", "program": "The DFT code and UppASD 6.0.2", "known_error": "On insulators in our tests, it came within a quarter of the measured ordering temperature for 8 of 17, and was mostly too high."}, "notes": ["The couplings are from the energies of collinear orders, with the relaxed crystal held. 16 runs were made, in cells of up to 16 atoms. The k-meshes have 64 to 144 points.", "The Curie–Weiss temperature is much rougher than an ordering temperature, and can have the wrong sign where couplings compete.", "A coupling's neighbours are the number of such pairs that an atom of its first site has, on average.", "With the same couplings, quantum spins S would have mean-field and Curie–Weiss temperatures (S + 1)/S times as large as these classical ones.", "For Cr, Mn, Fe and Ni, r²SCAN's couplings are about 1.2 to 2.2 times too strong (judging by Alaei et al., arXiv:2504.15764). Classical spins order too low, which partly hides that in the temperature.", "The remaining notes are on the crystal's structure and ground state.", "The crystal lies 15 meV per atom above another structure of this formula, a measured one (COD 9012117) in space group R3m.", "r²SCAN can choose the wrong magnetic order, or give one to a crystal that really has none."], "caution": "The crystal's structure or ground state is in some doubt; see the notes after the results.", "structure": {"cell": {"a": 3.749, "c": 6.522}, "sites": [["Ag", "1a", 0, 0, 0], ["Cr", "1b", 0, 0, 0.5], ["Se", "2d", "1/3", "2/3", 0.2879]], "relaxed_in": "r²SCAN", "starting_structure": "a calculated one from the Open Quantum Materials Database"}, "values": {"curie_temperature_K": 167, "mean_field_temperature_K": 282, "curie_weiss_temperature_K": 282, "model_keeps_the_order": true, "magnon_bandwidth_meV": 74, "spin_wave_stiffness_meV_Å2": 82, "exchange_stiffness_pJ_per_m": 1.2, "mean_spins_with_what_they_induce_μB": {"Cr": 3.0}, "chief_couplings": [{"pair": "Cr–Cr", "distance_Å": 3.75, "neighbours": 6, "J_meV": 12.1}, {"pair": "Cr–Cr", "distance_Å": 6.49, "neighbours": 6, "J_meV": 1.2}, {"pair": "Cr–Cr", "distance_Å": 6.52, "neighbours": 2, "J_meV": 1.1}, {"pair": "Cr–Cr", "distance_Å": 7.5, "neighbours": 6, "J_meV": -1.5}]}, "measured": ["Measured on CrAgSe2 (R3m): Curie-Weiss temperature 75 K (from the magnetic susceptibility, on a single crystal)."], "ground_state": {"method": "r²SCAN", "program": "dft", "energy_above_hull_meV_per_atom": 15, "magnetic_order": "ferromagnetic"}, "notes_on_the_results": {"notes": ["They are fitted to E = −Σ J e·e over pairs of unit vectors, so a positive J favours parallel spins. There are 5 couplings, out to 7.5 Å, which take in those of longer bonds. Of the couplings, 1 is too small to tell from none, and taken as none. The fit misses the energies by 0.34 meV per spin, where those energies span 56 meV per spin.", "All of one atom's couplings add up to: Cr +73.0 meV.", "In the model this order is stable against every small turn, so no spiral, canting or other order lies lower.", "The magnons are from linear spin-wave theory without anisotropy. Their stiffness is the geometric mean of three principal values that run from 30 to 140 meV Å².", "The remaining notes are on the crystal's structure and ground state.", "The gap depends on the magnetic order: on the k-points of the final runs in r²SCAN, an order with opposed spins at +2.5 meV per Cr has a gap about 0.3 eV wider than the given order's.", "Calculated moments can open a gap as narrow as this crystal's in one that is really a metal, as r²SCAN's do in TaSe₂, though a real gap may also be wider."]}, "run_times": {"this_property": ["r²SCAN single point, 6 runs (8 atoms, spin-polarised): from 12 s (144 k-points) to 31 s (128 k-points) on 4 vCPUs (Intel Xeon), summing to 2.1 min.", "r²SCAN single point, 10 runs (16 atoms, spin-polarised): from 5 s to 29 s (both of those: 72 k-points) on 16 vCPUs, summing to 2.5 min.", "UppASD, classical Heisenberg Monte Carlo temperature scan with the model's ground state and spin waves (1 spin and 10 couplings per cell, supercells of some thousands of spins): 19 s on 16 vCPUs (Intel Xeon).", "Together these used 54 vCPU-minutes."]}}